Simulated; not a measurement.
{"formula": "WSb2O6", "space_group": "P-1", "property": "point defect", "of": {"defect": "Sb on W's site", "site": ["W", "2i", 0.2681, 0.7734, -0.0002]}, "method": {"name": "r²SCAN supercell at one k-point, searched from several starting structures in PBEsol, relaxed in VASP, given its energies by single points in our DFT code, corrected for its size, and set against HSE06's band edges", "program": "VASP 6.6.1 for the supercells' structures, with our DFT code for their energies, our DFT code for the band edges and the permittivity, and pydefect 0.10.1 for the correction", "known_error": "This sort of defect wasn't checked systematically, but donors' levels deeper than 0.1 eV were 0.4 eV from measured ones on average, and anion vacancies' 0.6 eV, and localised holes were up to 0.8 eV too deep; formation energies were 0.5 eV off for Schottky and Frenkel pairs, nearly all in halides, and a like calculation of neutral oxygen vacancies was 0.8 eV off. All those tests but the oxygen vacancies' had VASP's energies for the supercells, and not our DFT code's. The cells weren't relaxed again in our DFT code, which would usually change the energies only slightly."}, "notes": ["Only the nearest neighbours are listed, so longer bonds may be left out. In such a compound of W, HSE06's gap may be too wide as well as too narrow, and the levels' depths err with it. The edges' error also passes into the formation energies of charged states, and of those with a shallow or localised carrier.", "The remaining notes are on the crystal's structure and ground state.", "The gap in r²SCAN is typically 20 to 30% too narrow, by our tests."], "caution": "Some of these results are doubtful; see the notes after them.", "values": {"host_band_gap_eV": 2.44, "stable_charges": [0, -1], "further_charges_may_be_stable": true, "transition_levels": [{"charges": "0/-1", "above_valence_band_eV": 0.54, "below_conduction_band_eV": 1.91, "kind": "hole localised at the defect"}], "formation_energy_with_fermi_level_at_valence_band_top_eV": {"0": 1.73, "-1": 2.26}, "formation_energy_with_fermi_level_in_mid_gap_eV": 1.04, "growth_for_these_energies": {"favours_the_defect": "most", "chemical_potentials_from_elements_at_0_K_eV": {"Sb": -0.57, "W": -3.57}, "in_equilibrium_with": ["solid SbO₂ from the Materials Project"]}, "opposite_growth": {"chemical_potentials_from_elements_at_0_K_eV": {"Sb": 0.0, "W": -2.04}, "in_equilibrium_with": ["elemental Sb", "solid W₉O₂₆ (structure by analogy)"], "adds_to_formation_energy_eV": 0.96}, "unpaired_electrons": {"0": 1, "-1": 0}}, "structure": {"cell": {"a": 7.471, "b": 7.501, "c": 10.252, "alpha": 70.81, "beta": 71.17, "gamma": 83.31}, "sites": [["W", "2i", 0.2277, 0.2714, 0.0107], ["W", "2i", 0.2681, 0.7734, -0.0002], ["Sb", "2i", 0.0683, 0.1255, 0.671], ["Sb", "2i", 0.1279, 0.5683, 0.6682], ["Sb", "2i", 0.3787, 0.9235, 0.3335], ["Sb", "2i", 0.425, 0.374, 0.3319], ["O", "2i", 0.0246, 0.7439, 0.9432], ["O", "2i", 0.0895, 0.7337, 0.1866], ["O", "2i", 0.1241, 0.8023, 0.434], ["O", "2i", 0.1942, 0.3774, 0.5635], ["O", "2i", 0.2424, 0.0895, 0.1852], ["O", "2i", 0.2504, 0.4747, 0.0599], ["O", "2i", 0.2453, 0.0253, 0.9435], ["O", "2i", 0.2659, 0.4031, 0.813], ["O", "2i", 0.3079, 0.1173, 0.4354], ["O", "2i", 0.3833, 0.69, 0.5626], ["O", "2i", 0.4011, 0.7576, 0.8147], ["O", "2i", 0.4749, 0.7541, 0.0577]], "relaxed_in": "r²SCAN", "starting_structure": "a calculated one from the Materials Cloud three-dimensional crystals database, as copied in the data set Massive Atomic Diversity"}, "ground_state": {"method": "r²SCAN", "program": "our DFT code", "energy_above_hull_meV_per_atom": 0, "magnetic_order": "none"}, "notes_on_the_results": {"notes": ["Charges from +1 to −1 were calculated, in a supercell of 72 atoms whose images lie 10.0 Å apart. There, at one mean-value k-point, away from Γ, VASP relaxed ten defect structures with PBEsol, and then, with r²SCAN, the best at each charge that the defect held. A relaxation stops, often at its first step in the second functional, once it is predicted to gain under 4 meV more in the first or 8 meV in the second, and that gain is counted. One that runs out of steps may have up to 50 meV left. The size correction (after Kumagai and Oba) uses a static permittivity of 19 to 76 by axis. Of two sites it is on the one that is lowest at a charge of −1, by 0.03 eV in PBEsol. Its other charges were started only there, and on another site its levels may differ.", "Aligned by the mean electrostatic potential, HSE06's valence-band top lies 0.42 eV below r²SCAN's, and its conduction-band bottom 0.30 eV above r²SCAN's, whose gap is 1.72 eV with the supercell's settings. These values leave out spin–orbit coupling, which narrows the ground state's gap by 0.02 eV. Unless it is said below, a deep level stays put while those edges move, so its depth changes by that edge's shift.", "The formation energies and levels are from single points in our DFT code with r²SCAN, at the same k-point, on the structures that VASP relaxed: the perfect cell's and the defect's at charges of +1, 0 and −1, and also as the trapped hole distorts it. The elements' energies are our DFT code's too, as the chemical potentials are. The structures, the spins, the orbitals that decide which states count and the relaxation that follows a capture are VASP's. So are r²SCAN's own gap and band edges above, and the energy by which the perfect crystal traps a carrier, which therefore compares only roughly with the energies here.", "At the level (0/−1) the hole is localised on a single Sb (one with 5 O neighbours). Its energy is taken from the orbital that it empties, in the distorted cell with that orbital filled, since r²SCAN would spread it out, and moves with the valence-band top from r²SCAN to HSE06. In our tests holes that spread this far over their neighbours came out 0.2 to 0.3 eV too deep in a cell of the usual size. It isn't known whether the defect can turn positive, since no starting structure put a second hole into the first one's distortion.", "At a charge of −1, it has 6 O at 1.96 to 2.06 Å, where W had 6 O at 1.79 to 2.14 Å. At a charge of 0 the defect has the localised hole. 31% of its orbital is on one Sb, with 40% in all on four O nearby. The Sb's 5 bonds to O, of 2.01 to 2.53 Å, change by between −0.22 and +0.01 Å.", "The following capture's numbers are only for information, and aren't settled, since the carrier is loosely trapped, and in GaN such a one's emission came out 0.8 eV too low. At a charge of 0 the defect can capture an electron from the conduction-band bottom, which frees 1.90 eV. The atoms then move, by 3.4 amu^½ Å in mass-weighted distance, and give 0.72 eV to phonons, so the emission peaks at 1.19 eV. Of that relaxation, 0.26 eV is the correction for the cell's size, mostly for the ions' polarisation beyond it. The motion and its forces are only those within the cell. By the forces that set off that motion, the phonons' mean energy is 63 meV, and so the Huang–Rhys factor is 11. That makes the band 0.50 eV wide at half its height in the cold, and 0.55 eV at 300 K. The two states' parabolas cross 0.49 eV up, which is the classical barrier to capture without light. Any error in HSE06's gap passes into these energies.", "By this method a hole also traps itself in the perfect crystal, by 0.35 eV, so no more than the rest of its depth binds it to the defect.", "O₂ is taken as no richer than at 1000 K and 1 bar, and all else is at 0 K. With the Fermi level less than 0.18 eV below the conduction-band bottom its energy is below zero, so it would form until it had pushed the Fermi level back."]}, "run_times": {"this_property": ["Our DFT code, r²SCAN single point (36 atoms, 18 k-points): 23 s on 4 vCPUs (Intel Xeon 6975P-C).", "Our DFT code, HSE06 single point (36 atoms, 18 k-points): 93 s on 32 vCPUs (AMD EPYC).", "Our DFT code, r²SCAN single point with band energies (36 atoms, 45 k-points, bands at 4 k-points): 56 s on 4 vCPUs (Intel Xeon 6975P-C).", "Our DFT code, r²SCAN DFPT Γ-point phonons, permittivity and Born charges with their ground state (36 atoms, 40 k-points, further k-points of its own for the field's response): 6.6 min on 16 vCPUs (AMD EPYC).", "Our DFT code, r²SCAN DFPT Γ-point phonons with their ground state (36 atoms, 140 k-points): 23 min on 16 vCPUs (AMD EPYC).", "pydefect, finite-size charge corrections, 19 runs: 2 to 6 s each on 4 vCPUs, summing to 50 s.", "Our DFT code, r²SCAN single point, 5 runs (72 atoms, 1 k-point): from 48 s (charged cell) to 2.3 min (spin-polarised) on 4 vCPUs (Intel Xeon), summing to 6.9 min.", "Our DFT code, r²SCAN single point with band energies (36 atoms, 45 k-points, bands at 12 k-points): 3.3 min on 4 vCPUs (Intel Xeon).", "Its runs, timed or not, include those on the perfect crystal, and any on an element, but not those behind its hull of competing phases."]}}